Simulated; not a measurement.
{"formula": "K2BaSb2O7", "space_group": "I4/mmm", "property": "refractive index and optical absorption", "method": {"name": "r²SCAN by independent particles, moved to HSE06's gap, without excitons, local fields, phonons or spin–orbit coupling", "program": "dft", "known_error": "In our tests on 54 crystals with direct gaps over 1.2 eV, it missed the refractive index measured below the gap by 3% on average, while Abbe numbers were about a quarter too high, and absorption near the edge was often only half the measured."}, "notes": ["If p, d or f levels of Sb form a band edge, spin–orbit coupling mixes them, which can brighten a weak or forbidden transition, though not one that parity forbids, and can shrink the spread between polarisations.", "The onsets share the error of HSE06's gap. In our tests on 31 oxides and halides of Zn, Cd, Ga, In, Ge, Sn or Sb, HSE06's gap was nearly always narrower than the measured one, by 0.55 eV on average."], "caution": "Some of these results are doubtful; see the notes after them.", "structure": {"cell": {"a": 4.027, "c": 21.717}, "sites": [["K", "4e", 0, 0, 0.1942], ["Ba", "2a", 0, 0, 0], ["Sb", "4e", 0, 0, 0.4028], ["O", "2b", 0, 0, 0.5], ["O", "4e", 0, 0, 0.3163], ["O", "8g", 0, 0.5, 0.0882]], "relaxed_in": "r²SCAN", "starting_structure": "a calculated one, made by putting other elements into a structure from the Materials Project or the Crystallography Open Database and relaxing it with the learned potential PET-OMat"}, "values": {"refractive_index_at_long_wavelengths": 1.95, "electronic_permittivity": 3.8, "refractive_index_at_589_nm": 2.18, "refractive_index_at_589_nm_by_polarisation": {"across c": 2.2, "along c": 2.12}, "birefringence_at_long_wavelengths": 0.034, "birefringence_at_589_nm": 0.085, "abbe_number": null, "onset_of_direct_absorption_at_1_per_μm_eV": 2.09, "onset_above_band_gap_eV": 0.36, "onset_of_direct_absorption_at_10_per_μm_eV": 2.93, "direct_absorption_at_589_nm_per_μm": 1.3, "efficiency_of_an_ideal_solar_cell_0.5_μm_thick_by_direct_absorption_percent": 16.1}, "ground_state": {"method": "r²SCAN", "program": "dft", "energy_above_hull_meV_per_atom": 44, "magnetic_order": "none"}, "notes_on_the_results": {"notes": ["Every transition is moved up by 0.91 eV, which makes the least direct gap 2.08 eV, as in HSE06. The band gap in HSE06 is 1.73 eV, and without phonons nothing is absorbed between the two.", "The transition across r²SCAN's least direct gap, at Γ, is weak: its Kane energy 2|p|²/m is 0.76 eV, as a mean over polarisations (1.1 across c and 0.00 along c). That is summed over the 4 transitions within about 0.03 eV of the lowest. The first transition at that point whose mean Kane energy is 1 eV or more lies 0.64 eV higher.", "Some polarisation reaches 1 per μm at 2.08 eV, and at 2.26 eV all of them do, a spread of 0.18 eV. By axis, it is first reached at 2.08 eV across c and 2.26 eV along c.", "Up to 9 eV, the mean ε₂, smoothed by 0.1 eV, has peaks of 1.4 at 3.0 eV, 2.0 at 7.3 eV and 3.5 at 8.6 eV.", "Light of 589 nm lies above the direct gap, so the index there is the real part of a complex one, which we haven't tested and which can change fast with the wavelength. The mean index rises by 0.0021 from 656 to 486 nm, for an Abbe number of 554.1, which doesn't count, since the crystal absorbs at or near those wavelengths.", "Sunlight (AM1.5G) offers 21.6 mA/cm² above the band gap of 1.73 eV, of which a film 500 nm thick on a mirror, with no reflection at its front, absorbs 12.3 by direct transitions. With only the radiative loss of a perfect absorber with that gap, a film's efficiency would be 16.1%. With so indirect a gap a real film also absorbs with a phonon's help, as silicon does, and could be far more efficient.", "The remaining notes are on the crystal's structure and ground state.", "At its size, the gap in r²SCAN is typically 20 to 40% too narrow, by our tests, and can be under half the real one."]}, "run_times": {"this_property": ["HSE06 single point with band energies (12 atoms, 147 k-points, bands at 4 k-points): 15 s on 16 vCPUs (AMD EPYC).", "r²SCAN single point with independent-particle optics (12 atoms, 243 k-points, 93 bands, k·p interpolation between the k-points): 41 s on 4 vCPUs (Intel Xeon).", "r²SCAN single point with independent-particle optics (12 atoms, 243 k-points, 1 k-point for the optics, 22 empty bands): 14 s on 4 vCPUs (Intel Xeon).", "Together these used 7.7 vCPU-minutes."]}}